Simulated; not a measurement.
{"material": "amorphous Si₈₀Na₁₅Zn₅ oxide", "nominal_atomic_percent": {"Na": 5.5, "O": 63.3, "Si": 29.36, "Zn": 1.83}, "how_its_cells_were_made": "The learned potential PET-MAD-S 1.6 cooled 6 melts of about 101 atoms (starting temperature 4100 to 4500 K) at 90 to 99 K/ps, with its pressure corrected to DFT's, to 45% of their starting temperature, and then to 300 K in a few ps. VASP, in r²SCAN+rVV10 without spin, then relaxed each glass's atoms and volume at 0 K. Springs kept the hot anions from pairing. So fast a quench leaves more disorder than a real glass has, and the composition may really crystallise or unmix.", "cell": "Number 5 of 6. One cell's values scatter about the glass's.", "atoms_in_the_cell": {"Na": 6, "O": 64, "Si": 30, "Zn": 1}, "structure": {"method": "A learned potential's quench, last relaxed in r²SCAN+rVV10 by our DFT code.", "cubic_cell_side_angstrom": 11.346, "positions_angstrom": {"Na": [[9.82, 11.21, 10.45], [5.88, 11.23, 5.16], [0.82, 9.75, 6.35], [2.36, 1.16, 4.78], [4.0, 11.04, 7.77], [5.22, 3.75, 5.08]], "O": [[2.68, 7.83, 4.92], [9.27, 2.37, 3.16], [0.67, 3.57, 6.3], [2.19, 9.45, 8.09], [9.72, 7.73, 7.39], [2.79, 5.1, 6.72], [5.51, 0.01, 2.52], [1.85, 1.62, 0.32], [2.19, 8.43, 0.81], [0.3, 9.95, 10.82], [10.13, 5.42, 6.24], [9.93, 11.14, 3.27], [3.83, 8.52, 10.07], [7.27, 3.62, 3.64], [9.03, 2.52, 10.23], [3.48, 2.66, 9.73], [10.7, 6.07, 2.23], [5.8, 0.88, 7.14], [9.86, 3.42, 7.95], [2.8, 0.18, 9.66], [5.3, 2.59, 2.35], [8.2, 7.66, 9.54], [6.03, 5.04, 1.8], [4.37, 4.61, 11.18], [1.44, 5.46, 4.59], [9.89, 10.75, 5.89], [4.3, 9.23, 3.47], [3.1, 1.14, 2.57], [4.55, 4.85, 8.58], [0.71, 7.25, 6.47], [7.07, 7.83, 7.19], [3.03, 10.48, 5.46], [4.41, 1.13, 0.3], [4.38, 6.98, 0.9], [9.03, 7.85, 3.12], [4.62, 9.56, 0.89], [6.7, 8.93, 2.42], [1.4, 10.68, 1.75], [2.15, 4.87, 9.68], [0.47, 1.56, 2.64], [0.19, 5.77, 11.14], [10.83, 11.19, 8.29], [10.06, 3.9, 0.88], [1.56, 7.41, 9.6], [11.04, 8.64, 1.62], [7.93, 9.73, 4.56], [8.49, 0.99, 7.44], [5.0, 8.74, 5.88], [7.55, 2.99, 1.0], [5.27, 6.08, 6.3], [7.19, 2.91, 8.44], [3.62, 7.26, 7.88], [8.53, 9.87, 8.11], [9.62, 3.0, 5.39], [7.96, 0.89, 4.62], [7.17, 2.78, 5.88], [9.73, 1.26, 0.97], [6.85, 7.35, 4.58], [2.98, 3.22, 4.92], [8.37, 5.0, 9.43], [0.2, 7.77, 4.03], [11.23, 5.8, 8.54], [6.46, 6.22, 10.83], [8.96, 6.25, 0.29]], "Si": [[3.72, 8.35, 0.32], [3.64, 4.25, 9.79], [0.89, 9.42, 0.84], [3.66, 9.13, 4.96], [6.6, 3.57, 2.18], [3.13, 1.37, 10.63], [10.31, 5.49, 0.78], [0.96, 5.94, 9.75], [5.29, 9.74, 2.33], [10.78, 6.55, 7.19], [8.96, 10.98, 4.57], [10.58, 7.59, 2.74], [10.42, 3.82, 6.48], [7.99, 6.27, 10.35], [5.32, 5.72, 0.51], [2.76, 8.2, 8.87], [1.68, 0.92, 1.76], [8.35, 8.27, 8.06], [10.21, 1.25, 2.56], [2.0, 4.24, 5.57], [1.29, 7.01, 4.96], [8.6, 3.46, 8.97], [6.04, 7.5, 5.99], [7.64, 8.41, 3.64], [4.05, 5.81, 7.37], [8.26, 2.58, 4.56], [4.59, 1.23, 1.9], [9.48, 11.07, 7.47], [9.07, 2.7, 0.49], [7.07, 1.81, 7.21]], "Zn": [[1.14, 10.65, 9.24]]}}, "density": {"method": "The volume that VASP's r²SCAN+rVV10 gave after the learned potential's quench.", "known_error": "It was 4% from the measured density (root mean square) in 45 oxide glasses and dense films.", "g_per_cm3": 2.35}, "thermal_conductivity": {"method": "Calculated by the harmonic theory of Allen and Feldman, in r²SCAN+rVV10 without spin, by our plane-wave PAW DFT code. That relaxed the cell's atoms again at its volume, to 0.003 eV/Å, and found its force constants by perturbation theory, at 500 eV and Γ. They were interpolated to 4×4×4 wavevectors, with the long-ranged forces of the Born charges. A mode's diffusivity sums its couplings to the others by the heat flux, and we gave that sum's delta function a Gaussian's standard deviation of 1.4 meV, which is four spacings of the lower half of the modes. The modes have Bose–Einstein statistics, and the structure is frozen at every temperature. Anharmonicity, the long free paths of sound waves, any electrons' heat and a film's interfaces are left out.", "known_error": "It usually reads low, and it failed its check on films. For about 55 bulk oxide glasses at room temperature, it gave a median 0.8 of the measured value, and 0.65 to 1.1 for eight in ten. About a quarter of those were measured as diffusivities, which we multiplied by our own heat capacities. For 19 oxide and nitride films the median was 0.8 too, but that range was 0.5 to 1.6, and it predicted the changes between one laboratory's films no better than assuming none. In–Zn and In–Ga–Zn oxides read 0.45 to 0.75, and no oxide of Hf or Zr could be checked. Other temperatures are nearly unchecked, and the cold values can be much lower still, as Si₃N₄'s was at 100 K.", "at_300_k_w_per_m_k": 0.925, "along_x_y_and_z_at_300_k_w_per_m_k": [1.08, 0.819, 0.877], "by_temperature_w_per_m_k": {"100 K": 0.483, "150 K": 0.656, "200 K": 0.774, "250 K": 0.86, "300 K": 0.925, "400 K": 1.01, "500 K": 1.07, "600 K": 1.11}}, "dielectric_response": {"method": "Perturbation theory in r²SCAN+rVV10 by our DFT code, on a shifted 2×2×2 mesh, with the ions' part from the harmonic modes at Γ. One soft mode can dominate that part in a cell.", "known_error": "These weren't themselves checked against measurements. In 356 oxide cells both constants were a median 2% above those of a method in VASP, whose static constant erred by about 25% against measured oxides. That one was 1.6 to 1.8 times too high for five of nine films with much La or Zr, and only 0.4 to 0.6 of the four highest measured constants, those of Nb₂O₅, SrTa₂O₆, LaLuO₃ and a bismuth borate.", "electronic_dielectric_constant": 2.2, "static_dielectric_constant": 4.68, "mean_born_charges_e": {"Na": 1.09, "O": -1.63, "Si": 3.19, "Zn": 1.93}}, "run_times": ["r²SCAN+rVV10 relaxation, perturbation theory with a field and Allen–Feldman sums in our DFT code (101 atoms): 416 s on 16 vCPUs (AMD EPYC)."]}